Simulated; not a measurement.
{"formula": "AuScAs2O7", "space_group": "C2", "property": "spontaneous polarisation and its reversal", "method": {"name": "r²SCAN, with a search for a non-polar structure from which the Berry phase could be followed, at 0 K", "program": "The DFT code, with our own scripts for that search", "known_error": "In our tests on eight crystals a second program repeated the reference's energy within about 4 meV per atom, but those references all had sound paths to their crystals, and lay less than 200 meV per atom above them."}, "notes": ["The reference was relaxed with its symmetry held, and is given with its own axes, origin and order of sites.", "Of three far references that were found, DFT was given only the one that a learned potential, PET-OMat, chose after relaxing each itself. No value here is the potential's.", "References were sought only in the crystal's primitive cell. An antipolar order that needs a larger cell wasn't tried, and could lie far lower, even below the crystal.", "Spin–orbit coupling, which the path leaves out, may narrow the gap along it, and if it closes the gap the polarisation doesn't hold.", "The remaining notes are on the crystal's structure and ground state.", "In our tests on compounds of Rh, Ir, Pd, Pt or Au with oxygen or a halogen, the gap in r²SCAN was typically 30 to 50% narrower than HSE06's, which may itself be too wide.", "With spin–orbit coupling a gap in r²SCAN is usually too narrow, so it needn't be nearer the real one than the gap without."], "caution": "Some of these results are doubtful; see the notes after them.", "structure": {"cell": {"a": 7.041, "b": 8.383, "c": 5.055, "beta": 101.44}, "sites": [["Au", "2a", 0, 0, 0], ["Sc", "2a", 0, 0.5478, 0], ["As", "4c", 0.2157, 0.2144, 0.4273], ["O", "2b", 0, 0.1367, 0.5], ["O", "4c", 0.1284, 0.7264, 0.2795], ["O", "4c", 0.1634, 0.3809, 0.2514], ["O", "4c", 0.2217, 0.5634, 0.7671]], "relaxed_in": "r²SCAN", "starting_structure": "a calculated one from the Open Quantum Materials Database"}, "values": {"spontaneous_polarisation_μC_per_cm2": null, "switching_barrier_upper_bound_meV_per_atom": null, "polar_well_depth_upper_bound_meV_per_atom": null, "ideal_switching_field_upper_bound_MV_per_cm": null, "reference_energy_above_the_crystal_meV_per_atom": 513, "reference_structure": {"space_group": "C2/m", "cell": {"a": 7.255, "b": 6.286, "c": 5.393, "beta": 93.69}, "sites": [["Au", "2a", 0, 0, 0], ["Sc", "2b", 0, 0.5, 0], ["As", "4f", 0.25, 0.25, 0.5], ["O", "2c", 0, 0, 0.5], ["O", "4i", 0.35, 0, 0.3716], ["O", "8j", 0.1645, 0.293, 0.203]]}}, "ground_state": {"method": "r²SCAN", "program": "dft", "energy_above_hull_meV_per_atom": 104, "magnetic_order": "none"}, "notes_on_the_results": {"notes": ["Those differ slightly, which adds to the error of any difference between the runs, and can by itself fail a check.", "No firm polarisation or barrier is given. The reference is a non-polar structure halfway to the reversed crystal, but it has no gap, or one under 0.15 eV, in r²SCAN (whose gaps are usually too narrow). Followed across the little gap that is left, its path gives a polarisation of 108 μC/cm² along −b and a barrier of 513 meV per atom, which are too unsure to be given as values. Each atom is taken straight to a nearby place of its kind in the reversed copy, so routes on which a group turns far, and most on which layers slide, aren't tried.", "The reference lies so high that it says little of how firmly the crystal is polar, and no depth is given for the polar well.", "The search went on to far references, which take a large shear, or a shift of over 1.2 Å for some atom or 0.56 Å as a root mean square. Their paths' values are printed only for comparison, since a real crystal may well not switch by so long a route.", "A far one, in space group C222, lies 377 meV per atom above the crystal. Its unrelaxed path's barrier is 377 meV per atom, and it carries 29.3 μC/cm².", "A path with a barrier of over 300 meV per atom doesn't show that a field could reverse the crystal.", "The remaining notes are on the crystal's structure and ground state.", "The crystal's relaxation moved far from the starting structure."]}, "run_times": {"this_property": ["r²SCAN relaxation, 3 runs (11 atoms): from 17 s (144 k-points, 2 steps) to 25 s (72 k-points, 11 steps) on 4 vCPUs (Intel Xeon), summing to 66 s.", "r²SCAN relaxation, 3 runs (11 atoms): from 8 s (320 k-points, 3 steps) to 14 s (768 k-points, 2 steps) on 16 vCPUs, summing to 33 s.", "r²SCAN single point with band energies, 3 runs (11 atoms): from 9 s (144 k-points, bands at 144 k-points) to 25 s (384 k-points, bands at 37 k-points) on 16 vCPUs, summing to 52 s.", "r²SCAN single point with band energies (11 atoms, 144 k-points, bands at 4 k-points): 13 s on 4 vCPUs (Intel Xeon).", "r²SCAN single point with Berry-phase polarisation, 2 runs (11 atoms, 8×8×8 k-mesh): 27 to 39 s each on 16 vCPUs (Intel Xeon).", "r²SCAN single point with Berry-phase polarisation, 12 runs (11 atoms, 8×8×8 k-mesh): 9 to 28 s each on 16 vCPUs, summing to 3.1 min.", "r²SCAN single point with Berry-phase polarisation (11 atoms, 8×8×8 k-mesh): 27 s on 4 vCPUs (Intel Xeon).", "The learned potential PET-OMat, screening of polarisation-switching paths (11 atoms, 3 paths): 30 s on 4 vCPUs (AMD EPYC).", "r²SCAN single point (11 atoms, 300 k-points): 17 s on 4 vCPUs (Intel Xeon).", "Together these used 1.7 vCPU-hours."]}}